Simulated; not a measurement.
{"formula": "La3BiSe6", "space_group": "Cmc2_1", "property": "surface energy and band edges", "of": {"face": "(1 1 0)", "termination": "Se, with La at 0.69 Å beneath it as cut"}, "method": {"name": "r²SCAN+rVV10 on a slab, with HSE06 for the band edges that are marked so", "program": "dft", "known_error": "In our tests on ten faces, ionisation energies were on average 0.4 eV off in HSE06 and 0.8 in r²SCAN, and up to 1.1 and 1.7 too low (MgO), and seven faces' affinities 0.3 and 0.4 eV off on average, and up to 0.9 and 1.2; the surface energy is untested."}, "notes": ["The band edges are the crystal's own, and leave out the face's states in the gap.", "The cut parts a slightly buckled plane of atoms, and a face that ends in the whole plane can have very different values.", "The cut breaks 11.8 La–Se (3.06 to 3.26 Å) and 3.0 Bi–Se (3.27 Å) bonds per nm², for the two new faces together.", "The slab is bare and stoichiometric. A learned potential (PET-OMat) chose its cut and starting positions, from which r²SCAN+rVV10 relaxed it, with its middle held. A reconstruction may have been missed.", "The remaining notes are on the crystal's structure and ground state.", "Without spin–orbit coupling, the gap in r²SCAN+rVV10 of a compound of Pb, Bi or Po can be far wider than the real one, as it is in PbTe and Bi₂Te₃.", "With spin–orbit coupling a gap in r²SCAN+rVV10 is usually too narrow, so it needn't be nearer the real one than the gap without."], "caution": "The crystal's structure or ground state is in some doubt; see the notes after the results.", "structure": {"cell": {"a": 11.533, "b": 14.451, "c": 7.329}, "sites": [["La", "4a", 0, 0.0972, 0], ["La", "8b", 0.185, 0.3992, 0.0965], ["Bi", "4a", 0, 0.324, 0.6147], ["Se", "4a", 0, 0.2675, 0.2442], ["Se", "4a", 0, 0.4919, 0.855], ["Se", "8b", 0.1645, 0.0303, 0.2957], ["Se", "8b", 0.1686, 0.2369, 0.8104]], "relaxed_in": "r²SCAN+rVV10", "starting_structure": "a calculated one from the Alexandria database", "slab": {"atoms": 60, "thickness_A": 27.0, "surface_cell": {"a": 7.33, "b": 9.24, "gamma": 90.0}}}, "values": {"surface_energy_J_per_m2": 0.65, "ionisation_energy_eV": 5.46, "electron_affinity_eV": 3.85, "ionisation_energy_hse06_eV": 5.68, "electron_affinity_hse06_eV": 3.65, "gap_at_face_eV": 1.44, "filled_surface_states_above_valence_top_eV": 0.16, "tensile_surface_stress_averaged_over_directions_N_per_m": 0.1, "outer_atoms_move_out_from_slab_middle_A": {"Se": -0.14}}, "ground_state": {"method": "r²SCAN+rVV10", "program": "dft", "energy_above_hull_meV_per_atom": 58, "magnetic_order": "none"}, "notes_on_the_results": {"notes": ["The values leave out spin–orbit coupling, which takes the crystal's gap from 1.61 to 1.34 eV, and can move both band edges.", "Another cut of this face gives 0.59 J/m².", "The remaining notes are on the crystal's structure and ground state.", "The ground state's band edges weren't searched for again with spin–orbit coupling, so its gap with that may be too wide."]}, "run_times": {"this_property": ["The learned potential PET-OMat, first guess at the structure, which DFT may not use (20 atoms): 14 s on 4 vCPUs (AMD EPYC).", "The learned potential PET-OMat, screening and relaxations of candidate slabs, 4 runs (at most 128 atoms): from 59 s (1 face) to 8.3 min (13 faces) on 16 vCPUs (AMD EPYC), summing to 14 min.", "r²SCAN+rVV10 relaxation in a fixed cell, 8 runs (cell with vacuum): from 61 s (60 atoms, 6 k-points, 4 steps) to 2.9 min (60 atoms, 6 k-points, 7 steps) on 16 vCPUs (Intel Xeon), summing to 16 min.", "r²SCAN+rVV10 single point, 22 runs: from 16 s (40 atoms, 4 k-points, cell with vacuum) to 19 min (120 atoms, 15 k-points, cell with vacuum) on 16 vCPUs (Intel Xeon), summing to 56 min.", "r²SCAN+rVV10 single point, 4 runs (20 atoms): from 38 s (3×3×3 k-mesh) to 69 s (30 k-points) on 4 vCPUs (Intel Xeon), summing to 3.4 min.", "r²SCAN+rVV10 single point (120 atoms, 15 k-points, cell with vacuum): 12 min on 32 vCPUs (Intel Xeon).", "r²SCAN+rVV10 single point with band energies, 4 runs (60 atoms, cell with vacuum): from 3.0 min (9 k-points, bands at 14 k-points) to 5.4 min (12 k-points, bands at 14 k-points) on 16 vCPUs (Intel Xeon), summing to 18 min.", "r²SCAN+rVV10 single point with band energies, 2 runs (20 atoms, bands at 1 k-point): 36 s (16 k-points) and 45 s (3×3×3 k-mesh) on 4 vCPUs (Intel Xeon).", "HSE06 single point with band energies (20 atoms, 16 k-points, bands at 3 k-points): 37 s on 32 vCPUs (AMD EPYC).", "HSE06 single point, 4 runs (40 atoms, cell with vacuum): from 2.4 min (4 k-points) to 9.1 min (6 k-points) on 16 vCPUs (Intel Xeon), summing to 18 min.", "Together these used 40 vCPU-hours.", "These runs were for 8 cuts of its faces together."]}}